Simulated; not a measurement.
{"formula": "Ba2Sn8Bi", "space_group": "P-1", "property": "Mössbauer parameters", "of": {"nucleus": "119Sn"}, "method": {"name": "r²SCAN", "program": "dft", "known_error": "In our tests its isomer shifts missed 27 measured ones by 0.12 mm/s on average, and its splittings were typically a quarter off, and too large for tin(II)."}, "notes": ["The parameters are for atoms at rest. Velocities are for the γ ray of 23.87 keV. The splitting has the sign of eQVzz, for the excited level's tabulated quadrupole moment Q of −132 mb (Stone, IAEA, INDC(NDS)-0833, 2021). A site's number counts its element's sites in the structure's order.", "The isomer shift is against CaSnO₃ or SnO₂, from the density at the nucleus by a straight line that is fitted to the measured shifts of 27 sites. How well it ranks similar crystals hasn't been tested.", "Spin–orbit coupling is left out, which can move the gradients at and beside Sn and Bi. In our tests it moved some heavy elements' by next to nothing, and Bi's in Bi₂Se₃ by over half.", "Where the asymmetry is near 1, the signs and Vzz's axis say little.", "The remaining notes are on the crystal's structure and ground state.", "r²SCAN puts grey tin, the reference for Sn, about 0.1 eV per atom too far below white tin, the metal (against the real difference in Mehl et al., arXiv:2010.07168). So a metal's formation energy can be about 0.1 eV too high for each Sn atom, as our fit to measured intermetallics also finds, with a wide scatter. That changes its energy above the hull only where elemental Sn is a competing phase."], "structure": {"cell": {"a": 6.755, "b": 6.798, "c": 9.153, "alpha": 70.76, "beta": 76.69, "gamma": 61.29}, "sites": [["Ba", "2i", 0.2464, 0.5703, 0.3475], ["Sn", "2i", 0.0095, 0.7374, 0.758], ["Sn", "2i", 0.2875, 0.9716, 0.5047], ["Sn", "2i", 0.3294, 0.2127, 0.7633], ["Sn", "2i", 0.4405, 0.2989, 0.0297], ["Bi", "1a", 0, 0, 0]], "relaxed_in": "r²SCAN", "starting_structure": "a calculated one from the Alexandria database"}, "values": {"sites": {"Sn1": {"isomer_shift_mm_per_s": 2.6, "quadrupole_splitting_mm_per_s": -0.72, "Vzz_1e21_V_per_m2": 7.91, "asymmetry": 0.77, "Vzz_axis": "at 74° to its shortest bond (to Sn)"}, "Sn2": {"isomer_shift_mm_per_s": 2.39, "quadrupole_splitting_mm_per_s": 1.17, "Vzz_1e21_V_per_m2": -13.9, "asymmetry": 0.32, "Vzz_axis": "at 56° to its shortest bond (to Sn)"}, "Sn3": {"isomer_shift_mm_per_s": 2.49, "quadrupole_splitting_mm_per_s": -0.86, "Vzz_1e21_V_per_m2": 9.79, "asymmetry": 0.63, "Vzz_axis": "at 49° to its shortest bond (to Sn)"}, "Sn4": {"isomer_shift_mm_per_s": 2.57, "quadrupole_splitting_mm_per_s": 1.3, "Vzz_1e21_V_per_m2": 13.7, "asymmetry": 0.98}}, "mean_isomer_shift_mm_per_s": 2.51}, "ground_state": {"method": "r²SCAN", "program": "dft", "energy_above_hull_meV_per_atom": 105, "magnetic_order": "none"}, "notes_on_the_results": {"notes": ["At Sn4 the asymmetry is so near 1 that the quadrupole splitting and Vzz have no sign.", "By Löwdin's projections, Sn2's valence shell holds 1.49 s and 2.60 p electrons, of which the p orbital along the axis of Vzz holds 0.99 electrons, and the two across it 0.81 each on average; Sn3's valence shell holds 1.52 s and 2.50 p electrons, of which the p orbital along the axis of Vzz holds 0.75 electrons, and the two across it 0.87 each on average; Sn4's valence shell holds 1.56 s and 2.45 p electrons, of which the p orbital along the axis of Vzz holds 0.92 electrons, and the two across it 0.76 each on average. These counts move charge from anions to cations, so they compare only between sites with like neighbours, and to about 0.03 electron. In our tests an imbalance of under 0.2 electron followed the gradient poorly. In a few test crystals an s electron was worth about +3.6 mm/s of shift, and a p electron −0.4."]}, "run_times": {"this_property": ["r²SCAN single point with electric field gradients, 2 runs (11 atoms): 43 s (600 k-points) and 43 s (280 k-points) on 16 vCPUs (Intel Xeon).", "r²SCAN single point (11 atoms, 280 k-points): 43 s on 16 vCPUs (Intel Xeon).", "Together these used 34 vCPU-minutes."]}}